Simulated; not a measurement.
{"material": "amorphous SiO₂/largely crystalline HfO₂ with an oxide layer of 75% Al and 25% Ga", "family": "dipole layers between amorphous silica and largely crystalline hafnia", "design": {"dopant": "Ga", "codopant": "Al", "share": 75}, "added_cations_1e14_per_cm2": {"Al": 5.44, "Ga": 1.81}, "method": "Learned potentials made this structure. NEP89 quenched the two films, and PET-MAD relaxed them, and then, with every mass set to 25 u, melted the middle of the stack at 5000 K, held it at 3200 K for 4.5 ps, cooled it to 1400 K in 9 ps and then to 100 K, and relaxed it. r²SCAN at 500 eV (PAW, Γ point, dipole correction) then relaxed it for up to 12 steps, towards 0.12 eV/Å. Atoms tagged 0 stayed where the potentials put them, and those tagged 2 moved as one body. The undoped stacks' and crystalline oxides' values were calculated beforehand in the DFT code, with the same PAW files. A threshold shift is the vacuum step of a blank, which is the same stack with a layer of HfO₂, less this stack's.", "check_against_measurements": "This method missed its check: for six elements, differences between mean shifts were 0.32 V off, where 0.25 was allowed and predicting no change gives 0.44. That supports a large change's direction, and not its size. The other quantities are unchecked. Measured with Al alone, in other stacks: +40 mV for each 10¹⁴/cm² (Suarez-Segovia et al., IEEE Electron Device Letters), and +0.12 V for 0.56 nm of its oxide (Zheng et al., IEEE Transactions on Electron Devices, 2022). No measured shift was compared for Ga.", "limits": "There is no silicon channel, gate metal or fixed charge, and the layer was put at the interface by hand. The potentials have no explicit long-range electrostatics. PET-MAD's energies favour large dipoles more than r²SCAN's do, so it probably exaggerates differences between layers. The slab's free faces can set its gap. The melt's height is fixed by an assumed volume for each oxide, which the added thickness mostly repeats.", "note": "This is one small glass. Its step scatters from glass to glass by 0.6 to 1.2 V, depending on the layer, so only the mean of many is a prediction. A state's shares are as the DFT code divides it among the atoms, and another division would give other shares.", "zero_of_the_shifts": "The blank only adds HfO₂ to HfO₂, which should shift nothing, yet its vacuum step lies 0.26 ± 0.05 V from that of the stack with no layer, for an unknown cause. So the zero of these shifts is unsure by about that much, and those from the blank were mostly more negative than the measured ones.", "threshold_shift_of_all_cells_V": {"mean": 0.193, "standard_error": 0.076, "cells": 128, "mean_from_the_stack_with_no_layer": 0.458}, "r2SCAN": {"vacuum_step_hafnia_less_silica_eV": -1.971, "slab_gap_eV": 3.466, "highest_filled_state_shares": {"O": 0.94, "Si": 0.0, "Hf": 0.01, "Al": 0.03, "Ga": 0.02}, "lowest_empty_state_shares": {"O": 0.39, "Si": 0.0, "Hf": 0.61, "Al": 0.0, "Ga": 0.0}, "threshold_shift_V": 0.294, "largest_force_left_eV_per_angstrom": 0.517, "dopants": {"Al": {"effective_coordination_number": 4.17, "oxygen_bond_angstrom": 1.806, "share_of_its_oxygens_on_Si": 0.33, "share_of_its_oxygens_on_Hf": 0.67}, "Ga": {"effective_coordination_number": 3.84, "oxygen_bond_angstrom": 1.851, "share_of_its_oxygens_on_Si": 0.25, "share_of_its_oxygens_on_Hf": 0.62}}, "Si_O_Si_bridges": 40, "oxygens_on_one_Si": 16, "O_O_bonds": 0}, "structure_from_the_learned_potentials": {"cell_angstrom": [10.5, 10.5, 29.0], "elements": "O O O O Si O O Si Si Si O O Si O O O O Si Si O O O O O Si Si O Si O O O O O Si Si Si O Si Si Si Si O O O O O O Si O O O O O O O O O O Si Si Si O O Si O O Si O O O Si O O O Hf O O Hf O O O Hf O O Hf O Hf Hf O O O O Hf Hf Hf O O O Hf Hf O O O O O O O Hf Hf Hf Hf O O Hf Hf O O O O Hf O O Hf Hf O Hf O Hf O O O Hf O O O O O O Hf O O O O O O O O Al Al O O O O O Al Al Al Ga O Ga O O Al O", "tags": "01001011111001110110111010011010100000000111001001101010000100000110111021211212122221222112111221122222221111111222111112112112121212122222121111111111111111111111", "positions_angstrom": [[6.782, 2.084, 7.699], [9.558, 6.278, 10.541], [2.41, 1.189, 8.496], [6.141, 0.869, 5.459], [4.555, 3.011, 16.426], [6.708, 7.78, 6.728], [4.156, 2.293, 15.045], [0.195, 0.588, 11.699], [9.808, 4.79, 9.861], [5.946, 5.5, 11.205], [10.355, 4.29, 13.66], [4.824, 8.987, 5.58], [7.979, 6.825, 7.146], [5.732, 7.181, 15.205], [5.897, 5.753, 12.802], [0.157, 3.973, 11.013], [10.348, 5.186, 8.381], [2.63, 0.38, 9.866], [8.337, 7.233, 10.074], [9.706, 1.882, 8.102], [1.615, 0.869, 10.994], [7.864, 10.274, 13.054], [8.511, 3.894, 9.57], [5.014, 4.557, 7.896], [7.692, 8.748, 12.547], [10.426, 5.354, 6.766], [1.465, 5.712, 6.314], [10.0, 3.338, 12.401], [2.264, 9.341, 9.461], [2.702, 5.34, 8.591], [0.041, 1.821, 12.746], [10.083, 3.88, 6.209], [9.287, 4.501, 19.572], [9.359, 0.531, 8.936], [7.016, 2.098, 6.086], [4.957, 0.007, 6.187], [5.346, 5.989, 5.638], [6.513, 0.741, 8.556], [1.21, 9.049, 8.219], [5.143, 7.518, 6.247], [9.977, 2.309, 6.555], [4.579, 5.888, 10.389], [9.071, 1.23, 16.439], [8.411, 3.126, 12.214], [9.336, 6.486, 6.27], [7.905, 10.429, 8.574], [4.114, 0.765, 10.338], [2.366, 6.455, 7.464], [0.948, 1.643, 6.22], [8.129, 8.574, 10.963], [7.014, 6.367, 10.386], [7.331, 5.355, 7.335], [7.15, 7.364, 17.737], [8.602, 1.874, 5.746], [3.986, 3.358, 9.894], [1.222, 7.476, 8.01], [6.362, 3.542, 5.686], [3.753, 7.246, 7.11], [2.174, 0.802, 6.9], [5.389, 7.072, 13.64], [5.979, 4.816, 6.616], [10.334, 9.829, 8.495], [5.356, 10.391, 7.785], [4.13, 4.898, 9.212], [1.809, 9.721, 6.872], [6.129, 8.285, 12.818], [4.842, 2.214, 10.7], [3.577, 0.885, 6.08], [9.521, 0.826, 10.521], [3.75, 6.911, 13.525], [2.501, 7.122, 14.521], [8.545, 7.534, 8.465], [7.633, 5.649, 21.714], [0.197, 9.646, 12.378], [2.381, 6.768, 22.011], [2.437, 7.005, 19.767], [2.448, 1.781, 19.824], [9.383, 1.516, 22.012], [2.61, 9.576, 19.423], [7.631, 8.175, 21.522], [4.406, 6.647, 17.992], [4.131, 4.184, 23.111], [4.123, 2.928, 21.528], [5.881, 8.141, 23.474], [2.381, 1.519, 22.012], [7.97, 10.197, 18.568], [5.883, 6.767, 22.006], [4.13, 9.433, 23.109], [2.384, 5.334, 23.541], [10.362, 9.413, 15.156], [7.106, 9.634, 15.953], [0.628, 8.174, 21.525], [7.541, 8.455, 19.46], [6.056, 0.455, 18.356], [4.04, 3.079, 19.348], [5.884, 5.332, 23.534], [0.629, 2.925, 21.53], [7.388, 2.145, 17.962], [7.848, 2.958, 16.186], [5.882, 1.517, 22.011], [9.382, 2.889, 23.482], [2.379, 8.141, 23.48], [5.881, 0.081, 23.537], [2.382, 0.083, 23.538], [4.131, 0.402, 21.719], [7.631, 2.925, 21.527], [7.401, 4.895, 18.0], [0.202, 5.413, 15.223], [0.546, 3.511, 19.44], [0.89, 8.422, 19.348], [7.535, 3.384, 19.527], [5.6, 4.373, 19.496], [2.046, 0.18, 16.822], [0.631, 9.43, 23.11], [7.632, 9.429, 23.108], [9.382, 0.08, 23.539], [5.989, 7.025, 19.925], [0.427, 2.12, 18.108], [2.439, 4.39, 19.471], [8.51, 10.452, 14.965], [9.394, 7.388, 19.465], [7.632, 0.4, 21.72], [2.519, 5.81, 17.878], [9.136, 5.909, 17.814], [9.381, 8.138, 23.477], [4.205, 8.352, 19.323], [5.812, 9.602, 19.876], [7.633, 4.183, 23.107], [3.6, 4.029, 17.298], [9.38, 5.332, 23.536], [5.818, 1.79, 19.923], [0.632, 4.181, 23.114], [0.585, 5.151, 17.863], [5.88, 2.892, 23.479], [5.068, 9.234, 17.574], [0.632, 0.398, 21.719], [0.634, 5.647, 21.721], [2.38, 2.892, 23.484], [9.383, 6.766, 22.008], [4.123, 8.177, 21.525], [9.175, 1.889, 19.884], [4.13, 5.651, 21.72], [9.303, 4.269, 16.245], [1.373, 7.848, 17.504], [5.98, 3.712, 16.116], [2.604, 8.562, 15.159], [7.204, 1.78, 14.654], [10.402, 8.447, 13.606], [6.154, 8.274, 16.473], [8.743, 7.902, 13.454], [4.937, 2.12, 12.301], [6.148, 3.918, 10.965], [0.075, 10.154, 18.803], [6.382, 1.609, 10.047], [9.403, 0.957, 18.292], [5.964, 5.881, 18.507], [1.39, 9.237, 16.199], [1.746, 0.666, 18.482], [4.649, 1.872, 17.658], [5.559, 2.065, 13.926], [2.226, 5.888, 15.656], [0.973, 7.011, 13.838], [7.6, 3.007, 10.701], [9.618, 6.77, 16.108]]}, "structure_after_r2SCAN": {"cell_angstrom": [10.5, 10.5, 29.0], "elements": "O O O O Si O O Si Si Si O O Si O O O O Si Si O O O O O Si Si O Si O O O O O Si Si Si O Si Si Si Si O O O O O O Si O O O O O O O O O O Si Si Si O O Si O O Si O O O Si O O O Hf O O Hf O O O Hf O O Hf O Hf Hf O O O O Hf Hf Hf O O O Hf Hf O O O O O O O Hf Hf Hf Hf O O Hf Hf O O O O Hf O O Hf Hf O Hf O Hf O O O Hf O O O O O O Hf O O O O O O O O Al Al O O O O O Al Al Al Ga O Ga O O Al O", "tags": "01001011111001110110111010011010100000000111001001101010000100000110111021211212122221222112111221122222221111111222111112112112121212122222121111111111111111111111", "positions_angstrom": [[6.782, 2.084, 7.699], [9.543, 6.354, 10.553], [2.41, 1.189, 8.496], [6.141, 0.869, 5.459], [4.546, 4.34, 15.812], [6.708, 7.78, 6.728], [3.957, 3.854, 14.398], [0.237, 0.711, 11.642], [9.784, 4.869, 9.867], [5.918, 5.764, 11.326], [10.756, 4.518, 13.592], [4.824, 8.987, 5.58], [7.979, 6.825, 7.146], [5.453, 8.29, 14.751], [5.741, 6.454, 12.772], [0.262, 4.073, 10.928], [10.348, 5.186, 8.381], [2.62, 0.319, 9.833], [8.344, 7.338, 10.068], [9.706, 1.882, 8.102], [1.712, 0.889, 11.007], [7.785, 10.953, 12.413], [8.424, 3.997, 9.758], [5.014, 4.557, 7.896], [7.58, 9.356, 12.19], [10.426, 5.354, 6.766], [1.465, 5.712, 6.314], [10.265, 3.546, 12.403], [2.236, 9.297, 9.471], [2.702, 5.34, 8.591], [0.134, 1.964, 12.704], [10.083, 3.88, 6.209], [9.325, 5.751, 18.814], [9.359, 0.531, 8.936], [7.016, 2.098, 6.086], [4.957, 0.007, 6.187], [5.346, 5.989, 5.638], [6.513, 0.741, 8.556], [1.21, 9.049, 8.219], [5.143, 7.518, 6.247], [9.977, 2.309, 6.555], [4.596, 5.881, 10.378], [9.042, 2.376, 15.686], [8.636, 3.414, 12.428], [9.336, 6.486, 6.27], [7.905, 10.429, 8.574], [4.165, 0.584, 10.163], [2.366, 6.455, 7.464], [0.948, 1.643, 6.22], [8.198, 8.778, 10.772], [7.008, 6.494, 10.414], [7.331, 5.355, 7.335], [7.198, 8.62, 17.068], [8.602, 1.874, 5.746], [4.106, 3.356, 9.864], [1.222, 7.476, 8.01], [6.362, 3.542, 5.686], [3.753, 7.246, 7.11], [2.174, 0.802, 6.9], [5.207, 7.938, 13.212], [5.979, 4.816, 6.616], [10.334, 9.829, 8.495], [5.356, 10.391, 7.785], [4.13, 4.898, 9.212], [1.809, 9.721, 6.872], [5.976, 8.99, 12.237], [4.742, 2.043, 10.573], [3.577, 0.885, 6.08], [9.608, 0.986, 10.461], [3.598, 7.828, 12.922], [2.336, 8.005, 13.901], [8.545, 7.534, 8.465], [7.626, 6.963, 21.033], [0.02, 9.818, 12.333], [2.374, 8.082, 21.33], [2.413, 8.299, 19.164], [2.397, 3.05, 19.106], [9.376, 2.83, 21.331], [2.591, 10.86, 18.743], [7.624, 9.489, 20.841], [4.378, 7.925, 17.407], [4.124, 5.498, 22.43], [4.116, 4.242, 20.847], [5.874, 9.455, 22.793], [2.374, 2.833, 21.331], [7.969, 11.473, 17.903], [5.876, 8.081, 21.325], [4.123, 10.748, 22.428], [2.377, 6.648, 22.86], [10.106, 10.325, 14.87], [7.107, 10.709, 15.302], [0.621, 9.488, 20.844], [7.562, 9.72, 18.766], [6.063, 1.721, 17.672], [4.027, 4.344, 18.689], [5.877, 6.647, 22.853], [0.622, 4.239, 20.849], [7.428, 3.393, 17.255], [7.784, 4.003, 15.364], [5.875, 2.831, 21.33], [9.375, 4.203, 22.801], [2.372, 9.455, 22.799], [5.874, 1.395, 22.856], [2.375, 1.397, 22.857], [4.124, 1.716, 21.038], [7.624, 4.239, 20.846], [7.343, 6.221, 17.457], [0.408, 6.041, 14.866], [0.543, 4.666, 18.708], [0.86, 9.697, 18.714], [7.529, 4.652, 18.815], [5.57, 5.641, 18.906], [2.062, 1.231, 16.106], [0.624, 10.744, 22.428], [7.625, 10.743, 22.426], [9.375, 1.394, 22.858], [5.992, 8.335, 19.261], [0.456, 3.307, 17.314], [2.39, 5.646, 18.868], [8.473, 11.491, 14.265], [9.4, 8.64, 18.818], [7.625, 1.714, 21.039], [2.505, 7.081, 17.319], [9.099, 7.096, 17.105], [9.374, 9.452, 22.796], [4.197, 9.662, 18.667], [5.818, 10.895, 19.202], [7.626, 5.497, 22.426], [3.666, 5.321, 16.783], [9.373, 6.646, 22.855], [5.83, 3.076, 19.23], [0.625, 5.496, 22.432], [0.623, 6.174, 17.066], [5.873, 4.206, 22.798], [5.058, 10.496, 16.921], [0.625, 1.712, 21.038], [0.626, 6.961, 21.039], [2.373, 4.206, 22.803], [9.376, 8.08, 21.326], [4.116, 9.491, 20.844], [9.237, 3.176, 19.163], [4.123, 6.965, 21.038], [9.116, 5.422, 15.71], [1.341, 8.965, 16.92], [6.022, 4.913, 15.534], [2.226, 9.513, 14.364], [6.806, 2.615, 14.2], [10.043, 8.838, 13.745], [6.089, 9.447, 15.849], [8.341, 8.592, 13.387], [4.586, 2.082, 12.142], [6.234, 4.174, 11.661], [0.05, 11.384, 18.087], [6.351, 1.717, 10.06], [9.395, 2.193, 17.54], [5.907, 7.139, 17.92], [1.283, 10.309, 15.575], [1.759, 1.876, 17.721], [4.619, 3.109, 16.965], [5.271, 3.086, 13.387], [2.357, 6.926, 15.19], [0.834, 7.496, 13.361], [7.592, 3.191, 11.013], [9.841, 7.725, 15.336]]}, "run_times": ["melt and quench of 2 cells with the learned potential PET-MAD, 64 runs (164 atoms): 2,020 to 6,448 s each on 4 vCPUs (AMD EPYC, Intel Xeon).", "r²SCAN relaxation, 128 runs (164 atoms): 102 to 666 s each on 16 vCPUs (AMD EPYC, Intel Xeon).", "HSE06 single point, 4 runs (164 atoms): 408 to 1,128 s each on 16 vCPUs (AMD EPYC, Intel Xeon)."]}